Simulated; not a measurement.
{"formula": "NiPt3", "space_group": "P4/mmm", "property": "surface energy and work function", "of": {"face": "(1 0 2)", "termination": "Pt, with NiPt at 0.10 Å beneath it as cut"}, "method": {"name": "r²SCAN on a slab", "program": "dft", "known_error": "In our r²SCAN tests on four faces of Fe and Ni, work functions were 0.25 to 1.0 eV too low, and Fe's mean surface energy matched measurement; other magnets' are untested."}, "notes": ["The slab was started in the crystal's magnetic order, and no other was tried at the face.", "The surface stress is rough: in our test on one face of a metal, it went from 0.8 to 1.9 N/m with the mesh and the thickness.", "The moments are sizes, for each element's outermost atoms, however deep those lie. Each is within a sphere whose radius is about 0.4 of its atom's shortest bond, so a change in that bond at the face changes the value by that alone.", "The cut breaks 27.3 Pt–Pt (2.74 to 2.83 Å), 15.6 Ni–Pt (2.60 Å) and 3.9 Ni–Ni (2.74 Å) bonds per nm², for the two new faces together.", "The slab is bare and stoichiometric. A learned potential (PET-OMat) chose its cut and starting positions, from which r²SCAN relaxed it. A reconstruction may have been missed, and no other thickness was tried.", "The values leave out spin–orbit coupling.", "The remaining notes are on the crystal's structure and ground state.", "r²SCAN can give a metal moments that are too large, or that the real one lacks, and can choose the wrong order."], "structure": {"cell": {"a": 2.744, "c": 7.564}, "sites": [["Ni", "1a", 0, 0, 0], ["Pt", "1b", 0, 0, 0.5], ["Pt", "2h", 0.5, 0.5, 0.2284]], "relaxed_in": "r²SCAN", "starting_structure": "a calculated one from the Alexandria database", "slab": {"atoms": 20, "thickness_A": 11.1, "surface_cell": {"a": 2.74, "b": 9.34, "gamma": 90.0}}}, "values": {"surface_energy_J_per_m2": 1.78, "work_function_eV": 5.39, "tensile_surface_stress_averaged_over_directions_N_per_m": 3.9, "outer_atoms_move_out_from_slab_middle_A": {"Pt": -0.06}, "moment_within_spheres_of_topmost_atoms_μB": {"Pt": 0.23, "Ni": 1.16}, "their_moment_within_spheres_in_the_crystal_μB": {"Pt": 0.39, "Ni": 1.1}}, "ground_state": {"method": "r²SCAN", "program": "dft", "energy_above_hull_meV_per_atom": 3, "magnetic_order": "ferromagnetic"}, "run_times": {"this_property": ["The learned potential PET-OMat, first guess at the structure, which DFT may not use (4 atoms): 9 s on 4 vCPUs (Intel Xeon).", "The learned potential PET-OMat, screening and relaxations of candidate slabs, 3 runs (at most 96 atoms): from 26 s (1 face) to 1.8 min (14 faces) on 16 vCPUs, summing to 2.8 min.", "r²SCAN relaxation in a fixed cell, 5 runs (spin-polarised, cell with vacuum): from 13 s (8 atoms, 196 k-points, 4 steps) to 3.9 min (32 atoms, 42 k-points, 5 steps) on 16 vCPUs (AMD EPYC), summing to 7.7 min.", "r²SCAN single point, 5 runs (spin-polarised): from 40 s (8 atoms, 1,920 k-points) to 4.1 min (32 atoms, 80 k-points, cell with vacuum) on 16 vCPUs (AMD EPYC), summing to 8.7 min.", "r²SCAN single point, 4 runs (spin-polarised): from 24 s to 71 s (both of those: 4 atoms, 3,600 k-points) on 4 vCPUs (AMD EPYC), summing to 3.0 min.", "Together these used 5.3 vCPU-hours.", "These runs were for 5 cuts of its faces together."]}}